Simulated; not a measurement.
{"formula": "C20H39N5O7", "space_group": "P1", "property": "refractive index and optical absorption", "method": {"name": "r²SCAN+rVV10 by independent particles, moved to HSE06's gap, without excitons, local fields, phonons or spin–orbit coupling", "program": "dft", "known_error": "In our tests on three crystals of molecules or rare-gas atoms the refractive index was 6 to 9% too high, partly because their relaxed cells are denser than the measured ones."}, "notes": ["The onsets rest on HSE06's gap, which is too narrow in such crystals, and leave out excitons, which lower a real edge and so take back much of that error, or reverse it. In our two tests, that gap lay 0.3 and 0.4 eV above the measured edge of absorption.", "Coordinates of k are in the reciprocal axes of the conventional cell.", "The remaining notes are on the crystal's structure and ground state.", "In a crystal of molecules, the gap in r²SCAN+rVV10 was typically 35 to 45% narrower than by G₀W₀ in our tests."], "structure": {"cell": {"a": 5.729, "b": 6.677, "c": 15.087, "alpha": 98.5, "beta": 93.67, "gamma": 95.67}, "sites": [["C", "1a", 0, 0, 0], ["C", "1a", 0.0175, 0.0143, 0.6445], ["C", "1a", 0.0768, 0.6648, 0.8071], ["C", "1a", 0.0438, 0.2592, 0.1321], ["C", "1a", 0.1726, 0.042, 0.8285], ["C", "1a", 0.2037, 0.6947, 0.5272], ["C", "1a", 0.1341, 0.4695, 0.1138], ["C", "1a", 0.2952, 0.5132, 0.3789], ["C", "1a", 0.3292, 0.7824, 0.6191], ["C", "1a", 0.3525, 0.0191, 0.7577], ["C", "1a", 0.4614, 0.9605, 0.2845], ["C", "1a", 0.4938, 0.2216, 0.7527], ["C", "1a", 0.7017, 0.7241, 0.9184], ["C", "1a", 0.6953, 0.0831, 0.3189], ["C", "1a", 0.6859, 0.2258, 0.0257], ["C", "1a", 0.8181, 0.0116, 0.4006], ["C", "1a", 0.8662, 0.9118, 0.9092], ["C", "1a", 0.8981, 0.8923, 0.2013], ["C", "1a", 0.8991, 0.2673, 0.2145], ["C", "1a", 0.9938, 0.5415, 0.5352], ["H", "1a", 0.0499, 0.4152, 0.5667], ["H", "1a", -0.021, -0.0085, 0.5721], ["H", "1a", -0.0682, 0.5933, 0.7584], ["H", "1a", 0.0508, 0.9042, 0.1628], ["H", "1a", -0.0097, 0.5595, 0.1018], ["H", "1a", 0.1482, 0.8152, 0.4915], ["H", "1a", 0.1921, 0.3666, 0.3773], ["H", "1a", 0.1928, 0.1733, 0.1423], ["H", "1a", 0.2391, 0.6638, 0.7738], ["H", "1a", 0.1875, 0.619, 0.3521], ["H", "1a", 0.2335, 0.454, 0.0542], ["H", "1a", 0.2479, 0.5527, 0.1708], ["H", "1a", 0.271, 0.1595, 0.4896], ["H", "1a", 0.3301, -0.018, 0.333], ["H", "1a", 0.3806, 0.335, 0.7363], ["H", "1a", 0.447, 0.4942, 0.3395], ["H", "1a", 0.4401, 0.4784, 0.5038], ["H", "1a", 0.3979, 0.01, 0.2224], ["H", "1a", 0.4729, 0.9109, 0.7746], ["H", "1a", 0.4814, 0.7986, 0.2693], ["H", "1a", 0.5226, 0.7083, 0.4715], ["H", "1a", 0.5921, 0.281, 0.817], ["H", "1a", 0.5286, 0.1246, 0.5057], ["H", "1a", 0.6159, 0.2002, 0.7005], ["H", "1a", 0.5405, 0.1058, 0.007], ["H", "1a", 0.5621, 0.7686, 0.9609], ["H", "1a", 0.6191, 0.6493, 0.8532], ["H", "1a", 0.6367, 0.3289, 0.0828], ["H", "1a", 0.6668, 0.2413, 0.342], ["H", "1a", 0.7109, 0.3118, 0.9701], ["H", "1a", 0.7646, 0.0273, 0.8867], ["H", "1a", 0.7968, 0.615, 0.9492], ["H", "1a", 0.7476, 0.8186, 0.1555], ["H", "1a", 0.9298, 0.794, 0.2513], ["H", "1a", 0.8662, 0.6151, 0.5758], ["H", "1a", 0.867, 0.9442, 0.6742], ["H", "1a", 0.9063, 0.4805, 0.4689], ["H", "1a", 1.0927, 0.5733, 0.8609], ["H", "1a", 1.0402, 0.1778, 0.6689], ["O", "1a", 0.0367, 0.0493, 0.4128], ["O", "1a", 0.146, 0.2113, 0.8693], ["O", "1a", 0.1847, 0.9344, 0.0226], ["O", "1a", 0.4173, 0.2216, 0.5243], ["O", "1a", 0.5096, 0.713, 0.6445], ["O", "1a", 0.6882, 0.9285, 0.4527], ["O", "1a", 0.8318, 0.4292, 0.249], ["N", "1a", 0.0399, 0.8727, 0.8433], ["N", "1a", 0.2319, 0.93, 0.6701], ["N", "1a", 0.3836, 0.5972, 0.4731], ["N", "1a", 0.8499, 0.09, 0.2461], ["N", "1a", 0.9017, 0.1446, 0.0533]], "relaxed_in": "r²SCAN+rVV10", "starting_structure": "a measured one from the Crystallography Open Database"}, "values": {"refractive_index_at_long_wavelengths": 1.6, "electronic_permittivity": 2.57, "refractive_index_at_589_nm": 1.62, "refractive_index_at_589_nm_by_polarisation": {"at 28° from c": 1.58, "at 40° from a": 1.61, "at 33° from b": 1.67}, "birefringence_at_long_wavelengths": 0.083, "birefringence_at_589_nm": 0.091, "abbe_number": 53, "onset_of_direct_absorption_at_1_per_μm_eV": 5.96, "onset_above_band_gap_eV": 0.04, "onset_of_direct_absorption_at_10_per_μm_eV": 6.16, "direct_absorption_at_589_nm_per_μm": 0, "efficiency_of_an_ideal_solar_cell_0.5_μm_thick_by_direct_absorption_percent": 0.0}, "ground_state": {"method": "r²SCAN+rVV10", "program": "dft", "energy_above_hull_meV_per_atom": 129, "magnetic_order": "none"}, "notes_on_the_results": {"notes": ["Every transition is moved up by 1.14 eV, which makes the least direct gap 5.92 eV, as in HSE06. That is also its band gap.", "The transition across r²SCAN+rVV10's least direct gap, at the zone-boundary point k = (0, 0.5, −0.5), is weak: its Kane energy 2|p|²/m is 0.02 eV, as a mean over polarisations. The first transition at that point whose mean Kane energy is 1 eV or more lies 0.27 eV higher.", "Some polarisation reaches 1 per μm at 5.93 eV, and at 6.16 eV all of them do, a spread of 0.23 eV. The first polarisation lies at 17° from b and the last at 47° from a, 80° apart.", "Up to 13 eV, the mean ε₂, smoothed by 0.1 eV, has peaks of 1.8 at 6.3 eV and 1.1 at 7.8 eV.", "The remaining notes are on the crystal's structure and ground state.", "Its volume ends 7% smaller than in the measured structure from which it began. The calculation leaves out thermal and zero-point expansion."]}, "run_times": {"this_property": ["HSE06 single point with band energies (71 atoms, 12 k-points, bands at 8 k-points): 58 s on 16 vCPUs (AMD EPYC).", "r²SCAN+rVV10 single point with independent-particle optics (71 atoms, 36 k-points, 245 bands, k·p interpolation between the k-points): 57 s on 16 vCPUs (AMD EPYC).", "r²SCAN+rVV10 single point with independent-particle optics (71 atoms, 36 k-points, 1 k-point for the optics, 107 empty bands): 65 s on 16 vCPUs (AMD EPYC).", "Together these used 48 vCPU-minutes."]}}